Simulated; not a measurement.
{"formula": "La2Ge2Se", "space_group": "R-3m", "property": "electric field gradients and quadrupole couplings", "method": {"name": "r²SCAN+rVV10", "program": "dft", "known_error": "In our tests on 74 crystals, 83 quadrupole couplings of various elements lay typically 10% from the measured ones, and within 25% four times in five, though small ones can be far off."}, "notes": ["The gradients are for atoms at rest. Vzz is the tensor's principal value of largest size. A coupling is the size of eQVzz/h, for the isotope's tabulated quadrupole moment Q (Stone, IAEA, INDC(NDS)-0833, 2021)."], "caution": "Some of these results are doubtful; see the notes after them.", "values": {"sites": {"La": {"Vzz_1e21_V_per_m2": -0.16, "asymmetry": 0.0, "Vzz_axis": "along c", "isotope": "139La", "quadrupole_coupling_size_MHz": 0.819, "highest_NQR_line_MHz": 0.176}, "Ge": {"Vzz_1e21_V_per_m2": -11.2, "asymmetry": 0.0, "isotope": "73Ge", "quadrupole_coupling_size_MHz": 53.1, "highest_NQR_line_MHz": 8.85}, "Se": {"Vzz_1e21_V_per_m2": -1.89, "asymmetry": 0.0}}}, "structure": {"cell": {"a": 4.339, "c": 23.641}, "sites": [["La", "6c", 0, 0, 0.4123], ["Ge", "6c", 0, 0, 0.1725], ["Se", "3a", 0, 0, 0]], "relaxed_in": "r²SCAN+rVV10", "starting_structure": "a calculated one from the Alexandria database"}, "ground_state": {"method": "r²SCAN+rVV10", "program": "dft", "energy_above_hull_meV_per_atom": 7, "magnetic_order": "none"}, "notes_on_the_results": {"notes": ["At La, a coarser mesh of k-points changes the gradient by 15%.", "At Ge and Se, a coarser mesh of k-points may change the gradient by up to a quarter, or by 0.04 × 10²¹ V/m² where it is small."]}, "run_times": {"this_property": ["r²SCAN+rVV10 single point with electric field gradients, 2 runs (5 atoms): 11 s (1,728 k-points) and 13 s (3,200 k-points) on 16 vCPUs (AMD EPYC)."]}}